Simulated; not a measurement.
{"formula": "SnSe", "space_group": "Pnma", "property": "lattice thermal conductivity", "of": {"temperature_K": 600}, "method": {"name": "the phonons' Boltzmann equation with three-phonon, four-phonon and isotope scattering, and wave-like tunnelling between branches, on forces from r²SCAN+rVV10", "program": "The DFT code, phono3py 4.13 and FourPhonon 1.3, with our own scripts for the force constants", "known_error": "In our tests near 300 K, some in PBEsol, crystals that were too anharmonic for this method or had imaginary modes came out at 0.3 to 4 times the measured value."}, "notes": ["Wavevectors q are in the reciprocal axes of the conventional cell.", "The values leave out spin–orbit coupling."], "caution": "Some of these results are doubtful; see the notes after them.", "values": {"conductivity_W_per_m_K": null}, "structure": {"cell": {"a": 11.528, "b": 4.121, "c": 4.577}, "sites": [["Sn", "4c", 0.1179, 0.25, 0.1162], ["Se", "4c", 0.3536, 0.25, 0.0145]], "relaxed_in": "r²SCAN+rVV10", "starting_structure": "a calculated one from the Open Quantum Materials Database"}, "ground_state": {"method": "r²SCAN+rVV10", "program": "dft", "energy_above_hull_meV_per_atom": 0, "magnetic_order": "none"}, "notes_on_the_results": {"notes": ["The conductivity isn't settled, since in displacements as large as thermal motion's at 600 K the cubic forces are 31.8% of the harmonic ones, and we trust force constants of the lattice at rest only up to 30%. Its phonons' widths are on average 4.3% of their frequencies. The fitted force constants give no imaginary phonon.", "The solution itself came to 0.85 W/(m K), as a mean over directions. That and the figures below may be far off, and count as no values. In our tests, crystals that were too anharmonic mostly came out at 0.4 to 0.9 times their measured conductivities, but CuI at 4 times. The force constants were fitted to the forces in 140 randomly displaced supercells, with Born charges found by perturbation theory with r²SCAN.", "By direction, the solution came to 0.50 W/(m K) along a, 1.35 along b and 0.69 along c. Across weak bonds the value is the least sure: in three layered crystals, other random supercells moved it by 11 to 24%, and the ratio of the best direction to the worst by up to 37%.", "The heat capacity is 1.51 MJ/(m³ K). In displacements as large as classical thermal motion's, the cubic forces are 32% of the harmonic ones. The strongest bonds set that figure, which says little of a loosely held atom. Over all the modes, most of which carry little heat, the phonons' widths are on average 4.3% of their frequencies, and would be 2.7% without four-phonon scattering. Four-phonon collisions make 25% of the scattering of those that carry the heat.", "Half of the heat is carried by phonons below 38 cm⁻¹, and nine tenths below 90, in a spectrum that reaches 192 and whose widest gap runs from 97 to 117. Half is carried by free paths of over 6.5 nm, in modes that hold 2.3% of the heat capacity. Half is carried by phonons that are faster than 1.4 km/s, and half by those that live longer than 4.1 ps. These medians follow whichever modes still carry the heat, so more scattering can raise them. Those figures are of the mean over directions. In the worst one, half of the heat is carried by modes that hold 0.36% of the heat capacity, and the carriers' velocities have a median component that way of 1.1 km/s, and their lifetimes a median of 7.2 ps. In the best, those are 2.3%, 1.2 km/s and 3.9 ps.", "By frequency, in steps of 20 cm⁻¹ from zero, the shares of the heat are 22, 31, 20, 13, 4, 0, 2 and 4%, with 3% above 160. By branch, counted from the lowest at each wavevector, the first 6 carry 22, 18, 16, 4, 7 and 6%, and the other 18 together 26%.", "These are the 8 modes with the largest shares of the heat on this mesh of 1,275 wavevectors, each with its number of equivalent wavevectors, its frequency, speed and lifetime, and their joint share: branch 3 at q = (0, 1/17, 0), ×2, 16 cm⁻¹, 3.4 km/s, 30 ps, 2.3%; branch 3 at q = (0, 0, 1/15), ×2, 12 cm⁻¹, 2.4 km/s, 40 ps, 1.7%; branch 2 at q = (0, 1/17, 0), ×2, 11 cm⁻¹, 2.4 km/s, 43 ps, 1.6%; branch 3 at q = (0, 1/17, 1/15), ×4, 24 cm⁻¹, 3.4 km/s, 11 ps, 1.5%; branch 3 at q = (1/5, 1/17, 1/15), ×8, 28 cm⁻¹, 2.9 km/s, 7.6 ps, 1.5%; branch 1 at q = (1/5, 1/17, 1/15), ×8, 12 cm⁻¹, 1.7 km/s, 16 ps, 1.2%; branch 3 at q = (1/5, 0, 0), ×2, 17 cm⁻¹, 2.8 km/s, 16 ps, 1.2%; branch 2 at q = (0, 0, 1/15), ×2, 11 cm⁻¹, 2.2 km/s, 32 ps, 1.1%. The modes nearest Γ also stand for the longer waves that the mesh misses, so their shares, and those of the lowest frequencies, depend on the mesh. The four-phonon rates are sampled at random, so the lifetime and share of a mode that is scattered mostly that way can be far off.", "It would be 39% higher without four-phonon scattering, 1% higher with one isotope of each element, and 2% lower by relaxation times, which treat every collision as resisting the flow. Tunnelling between modes gives 12% of it, or 0.10 W/(m K), which is left out of the shares of the heat above. Our own correction for the longest sound waves, which phono3py's mesh samples poorly, gives 8% of the conductivity. In grains of 100 nm, whose walls scatter every phonon, it is 0.75 W/(m K), or 88% as much. That includes 0.10 W/(m K) of tunnelling, which was calculated again with the walls' scattering added to the modes' widths. Of the heat in those grains, tunnelling aside, half is carried below 42 cm⁻¹ and nine tenths below 133, and the lowest three branches carry 51%. With tunnelling, the conductivity within such a grain is 0.43 W/(m K) along a, 1.20 along b and 0.60 along c. Tunnelling isn't calculated again for the mean values without four-phonon scattering and with one isotope of each element, but is held at 0.10 W/(m K).", "By the fitted force constants, the lowest optical mode at Γ is 35 cm⁻¹, moving the atoms mostly along c, with 70% of its kinetic energy on Sn and 30% on Se; and the lowest mode of the waves that double the cell, at q = (1/2, 0, 0), is 24 cm⁻¹, moving the atoms mostly along b, with 62% of its kinetic energy on Sn and 38% on Se. Under 40 cm⁻¹ the fit can be off by tens of cm⁻¹, and can hide a weak instability. A mode can be low because its atoms are heavy, so these shares needn't show which atom is held most loosely.", "At 600 K its phonons are strongly damped. Heat then also shifts their frequencies, which is left out, and can change the value by a third or more.", "A separate calculation of its harmonic spectrum, by frozen waves, found no imaginary mode at its own wavevectors.", "The remaining notes are on the crystal's structure and ground state.", "The crystal's relaxation began in space group Pmc2_1 with 8 atoms in the primitive cell, and ended within 0.03 Å of the higher symmetry of space group Pnma.", "At its size, the gap in r²SCAN+rVV10 is typically 20 to 40% too narrow, by our tests, and can be under half the real one."]}, "run_times": {"this_property": ["Drawing of randomly displaced supercells: 1 s on 4 vCPUs (AMD EPYC).", "r²SCAN+rVV10 single point, 144 runs: from 7 s (24 atoms, 24 k-points) to 36 s (40 atoms, 24 k-points) on 16 vCPUs, summing to 48 min.", "r²SCAN DFPT permittivity and Born charges with their ground state (8 atoms, 100 k-points, 440-point k-mesh for the density and further k-points of its own for the field's response): 76 s on 16 vCPUs (AMD EPYC).", "phono3py and FourPhonon, phonon Boltzmann transport with three-phonon scattering and randomly sampled four-phonon processes, after a fit of force constants to given forces (8 atoms, 1,275 three-phonon q-points): 2.9 min on 16 vCPUs (AMD EPYC).", "Together these used 14 vCPU-hours."]}}